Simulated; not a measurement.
{"formula": "Cu2TiSe3", "space_group": "P2_1/m", "property": "orbital make-up of the electronic states", "method": {"name": "r²SCAN+rVV10, with Löwdin's projections of the states", "program": "our DFT code", "known_error": "In our tests on 61 crystals, our DFT code and VASP agreed within 0.05 eV on a centre and 1 point on a share nine times in ten, but another choice of orbitals often changes a share by 10 to 60% of itself, and typically moves a centre by 0.1 eV, or by 0.3 for an early metal's d and 0.7 for a metal's p."}, "notes": ["Our DFT code projects the states on free atoms' orbitals, made orthogonal by Löwdin's method, and our own script averages over energy, so counts and shares are approximate.", "A shell's centre is the mean energy of the middle 80% of its filled states, over all its element's atoms, and its marks are the means around their 10% and 90% points. Its count includes its share of the bonds, so a formally empty shell has one too.", "Energies are from the valence-band top, and states are counted down to −12 eV, or −17 for Ti 3d and Se 4p. A shell may have gaps between its marks, so its centre is a mean and needn't be a level. Weight in a distant band can pull a mark far out, and the centre too.", "The shares of the highest filled and the lowest empty state are means over any states that are degenerate with them. Those within 0.3 eV can differ, since a flatter band nearby can outweigh that state.", "The rest of the states lies in shells that aren't named, such as most elements' outer s, or in no orbital, as between the atoms. Most metals' empty p shells aren't projected on, so their neighbours' counts and shares take in part of that weight.", "These states are calculated without spin–orbit coupling, which would split Se 4p.", "The remaining notes are on the crystal's structure and ground state.", "r²SCAN+rVV10 puts Cu's and Ag's filled d levels too high, so such a compound's gap is typically 0.6 to 1.1 eV too narrow, and can close."], "structure": {"cell": {"a": 6.97, "b": 3.629, "c": 9.771, "beta": 101.32}, "sites": [["Cu", "2e", 0.059, 0.25, 0.4263], ["Cu", "2e", 0.5939, 0.25, 0.0813], ["Ti", "2e", 0.2386, 0.25, 0.7089], ["Se", "2e", 0.5727, 0.25, 0.827], ["Se", "2e", 0.7169, 0.25, 0.4812], ["Se", "2e", 0.9388, 0.25, 0.1765]], "relaxed_in": "r²SCAN+rVV10", "starting_structure": "a calculated one from the Alexandria database"}, "values": {"filled_shells": {"Cu 3d": {"electrons_per_atom": 9.7, "centre_eV": -3.08, "lower_mark_eV": -4.5, "upper_mark_eV": -1.6}, "Ti 3d": {"electrons_per_atom": 2.8, "centre_eV": -2.89, "lower_mark_eV": -7.0, "upper_mark_eV": -1.1}, "Se 4p": {"electrons_per_atom": 4.6, "centre_eV": -3.56, "lower_mark_eV": -5.7, "upper_mark_eV": -1.2}}, "shares_within_0.3_eV_of_the_valence_band_top_percent": {"Se 4p": 44, "Cu 3d": 29, "Ti 3d": 25, "the rest": 2}, "shares_within_0.3_eV_of_the_conduction_band_bottom_percent": {"Ti 3d": 77, "Se 4p": 13, "Cu 3d": 5, "the rest": 5}, "shares_of_the_highest_filled_state_percent": {"Se 4p": 51, "Cu 3d": 28, "Ti 3d": 19, "the rest": 2}, "shares_of_the_lowest_empty_state_percent": {"Ti 3d": 82, "Se 4p": 8, "Cu 3d": 4, "the rest": 7}}, "ground_state": {"method": "r²SCAN+rVV10", "program": "our DFT code", "energy_above_hull_meV_per_atom": 32, "magnetic_order": "none"}, "notes_on_the_results": {"notes": ["The remaining notes are on the crystal's structure and ground state.", "The crystal lies 32 meV per atom above another structure of this formula, one built by analogy with a form of Cu₂TiTe₃, in space group C2/m."]}, "run_times": {"this_property": ["Our DFT code, r²SCAN+rVV10 single point with density of states (12 atoms, 120 k-points, 720-point k-mesh for the density of states): 38 s on 16 vCPUs (AMD EPYC)."]}}